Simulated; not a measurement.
{"property": "binding energies and charge levels of a defect pair", "host": "α-quartz SiO₂", "formula": "SiO2", "space_group": "P3_221", "defect": "Hf on a site of Si next to an interstitial F", "symbol": "Hf_Si–F_i", "method": "The defects' values and the gaps are calculated by DFT, and not measured. The main ones are the hybrid HSE06's, with PBE0's and r²SCAN's beside them where those were obtained. The program is the DFT code, a plane-wave PAW code, at 420 eV, with one mean-value k-point in each supercell. In every functional the cell is held at r²SCAN's lattice, and the host's sites and the distances between them are r²SCAN's. At each charge r²SCAN relaxed many starts in the small cell (sites, bonds made or broken, spins and random moves), and the best of those in the main cell. HSE06 then relaxed the best few at the charges that might be stable, with further starts where a carrier might settle on one atom. PBE0, whose gap is wider, relaxed HSE06's lowest states again. Charged cells have Kumagai and Oba's correction (Phys. Rev. B 89, 195205), by our own code, with the static permittivity. Band edges are the perfect crystal's in the same functional, a hybrid's from a coarse mesh plus r²SCAN's change to a fine one, and they aren't shifted to the measured gap. As a check of the size, r²SCAN's lowest structures were relaxed again in the large cell. There is no spin–orbit coupling, dispersion term or vibrational energy. Each run's spin is collinear and fixed. Open shells with no net spin were tried only on dangling bonds in a covalent crystal, or where some moments had turned over by themselves. Holes on separate anions were mostly tried only with parallel spins, so their net spin is undecided.", "known_error": "Against 60 measured levels of pairs, most of them in Si and none a deep one in an oxide, this method's HSE06 missed by 0.09 eV on average and by at most 0.42, so close levels or spins may be in the wrong order, and 14 of the 60 came out metastable or at or beyond a band's edge. Against 18 measured binding energies HSE06 missed by 0.21 eV on average and by at most 0.74, nearly always binding too strongly. Other functionals' values weren't checked against measurements. Levels in wide-gap oxides and nitrides are probably less sure, since they move with the share of exact exchange. The large cell moved about 95% of r²SCAN's levels and bindings by 0.09 eV or less, though it tends to move a layered host's further. Searching 61 defects again, with three times the random moves, found a lower state in HSE06 for 5 of them, by 0.2 to 0.5 eV, and at 7 of 183 stable charges.", "definitions": "The two parts are nearest neighbours of their kinds of site, and an interstitial lies beside its partner or on an atom beside it. A binding energy is the separate parts' energy less the pair's, so it's positive where they attract. At a fixed charge the parts share it in the cheapest way that their counted states allow, which may leave a hole (h⁺) or an electron (e⁻) to the crystal. At a given Fermi level each has its own stable charge, and electrons come and go at that level. A neutral defect is the lowest of its neutral state and its charged ones with their carriers given to the crystal, at the band's edge or self-trapped. Each charge has the lowest sites, shape and spin that were found for it, so a level may join states on unlike sites. Levels are thermodynamic. Stable charges, structures and unlabelled values are HSE06's. A level at or just beyond an edge is of a localised state, and may lie inside the real gap, above all where HSE06's is too narrow. Another functional's values are for the same charges, from its own valence band, and may lie outside its own gap. They're left out where no such state was obtained in it, or its lowest isn't counted. A state isn't counted if a carrier has over 30% of its weight spread on the far half of the atoms, so shallow, hydrogen-like levels are missing, and such a donor or acceptor shows as charged across the gap. Nor is one in which the host breaks down at an extreme charge, by joining its anions with more holes than the parts bring or by further atoms leaving their sites, though most that have a milder charge's shape do count, as do most pairs with v_O at +2. Such states weren't searched in full. A state's energy is its cell's less the perfect cell's, with its electrons exchanged at the valence band's top and no reservoir for its atoms. Its nearest atoms are in Å from its middle. An atom's moment is the spin in its share of the cell, which can be a neighbour's dangling bond's. A small v is a vacancy.", "notes_with_values_in_HSE06_unless_they_name_another_method": ["Some of these results are doubtful; see the notes after them."], "band_gap_eV": {"HSE06": 7.78, "PBE0": 8.55, "r2SCAN": 6.6}, "binding_energies": {"at_fixed_charge": [{"reaction": "Hf_Si(0) + F_i(+1) → Hf_Si–F_i(+1)", "binding_eV": {"HSE06": 0.72, "PBE0": 0.73, "r2SCAN": 0.67, "r2SCAN_in_the_large_cell": 0.66}}, {"reaction": "Hf_Si(0) + F_i(0) → Hf_Si–F_i(0)", "binding_eV": {"HSE06": 0.81, "PBE0": 0.81, "r2SCAN": 0.86, "r2SCAN_in_the_large_cell": 0.87}}, {"reaction": "Hf_Si(0) + F_i(-1) → Hf_Si–F_i(-1)", "binding_eV": {"HSE06": 0.96, "PBE0": 0.97, "r2SCAN": 1.0, "r2SCAN_in_the_large_cell": 1.02}}], "by_fermi_level_in_HSE06": [{"fermi_level": "the valence band's top", "reaction": "Hf_Si(0) + F_i(+1) → Hf_Si–F_i(+1)", "doubt": "Undecided, since in HSE06 it would move by +0.7 eV with the rearranged states that aren't counted.", "binding_eV": {"HSE06": 0.72}}, {"fermi_level": "mid-gap", "reaction": "Hf_Si(0) + F_i(-1) → Hf_Si–F_i(-1)", "binding_eV": {"HSE06": 0.96}}, {"fermi_level": "the conduction band's bottom", "reaction": "Hf_Si(0) + F_i(-1) → Hf_Si–F_i(-1)", "binding_eV": {"HSE06": 0.96}}], "between_neutral_defects_in_HSE06": {"binding_eV": {"HSE06": 0.81}, "with_their_carriers_in_the_crystal": []}}, "stable_charges_in_HSE06": [1, 0, -1], "charge_transition_levels": [{"transition": "(+1/0)", "above_valence_band_eV": {"HSE06": 0.8, "PBE0": 1.19, "r2SCAN": -0.3, "r2SCAN_in_the_large_cell": -0.3}, "below_conduction_band_in_HSE06_eV": 6.98}, {"transition": "(0/-1)", "above_valence_band_eV": {"HSE06": 1.89, "PBE0": 2.28, "r2SCAN": 1.16, "r2SCAN_in_the_large_cell": 1.15}, "below_conduction_band_in_HSE06_eV": 5.89}], "parts_alone": {"Hf_Si": {"stable_charges_in_HSE06": [0], "charge_transition_levels": [], "levels_at_or_just_beyond_an_edge_in_HSE06": [{"transition": "(0/-1)", "above_valence_band_eV": {"HSE06": 7.77, "PBE0": 8.18, "r2SCAN": 6.81, "r2SCAN_in_the_large_cell": 6.85}, "below_conduction_band_in_HSE06_eV": 0.01, "below_conduction_band_in_PBE0_eV": 0.37}]}, "F_i": {"stable_charges_in_HSE06": [1, 0, -1], "charge_transition_levels": [{"transition": "(+1/0)", "above_valence_band_eV": {"HSE06": 0.88, "PBE0": 1.27, "r2SCAN": -0.11, "r2SCAN_in_the_large_cell": -0.09}, "below_conduction_band_in_HSE06_eV": 6.9}, {"transition": "(0/-1)", "above_valence_band_eV": {"HSE06": 2.05, "PBE0": 2.44, "r2SCAN": 1.3, "r2SCAN_in_the_large_cell": 1.3}, "below_conduction_band_in_HSE06_eV": 5.74}]}}, "states": [{"method": "HSE06", "charge": 2, "stable_for_fermi_levels_eV": null, "net_spin_μB": 1, "structure": "One Hf lies between the sites, with 6 O at 1.88 to 2.83 Å. One F lies between the sites, with 1 O at 1.33 Å. A 4-fold site of Si is empty, 1.60 Å from the Hf and 1.92 Å from the F. Those two atoms are 3.48 Å apart. Its largest moments, in μB, are 0.58 on O, 0.17 on F and 0.15 on O.", "energy_eV": {"HSE06": -15891.126}, "of_which_Kumagai_Oba_correction_eV": 1.82}, {"method": "HSE06", "charge": 1, "stable_for_fermi_levels_eV": [0.0, 0.8], "net_spin_μB": 0, "structure": "One Hf lies between the sites, with 5 O at 1.88 to 2.37 Å. One F lies between the sites, with 1 O at 1.41 Å. A 4-fold site of Si is empty, 1.50 Å from the Hf and 2.02 Å from the F. Those two atoms are 3.47 Å apart.", "energy_eV": {"HSE06": -15891.665}, "of_which_Kumagai_Oba_correction_eV": 0.589, "nearest_atoms": ["Hf -1.43 0.26 -0.78", "F 1.65 -0.11 0.76", "O 0.59 -0.79 1.40", "O 0.31 0.65 -1.48", "O -1.46 1.16 0.87", "O -1.39 -1.64 -0.62", "O -2.13 1.72 -2.32"], "next_state_found": {"method": "HSE06", "higher_by_eV": {"HSE06": 0.17}, "net_spin_μB": 0, "structure": "One Hf lies between the sites, with 5 O at 1.89 to 2.43 Å and 1 F at 2.47 Å. One F lies 0.89 Å from a 2-fold site of O, with 1 O at 1.42 Å and 1 Hf at 2.47 Å. A 4-fold site of Si is empty, 1.44 Å from the Hf and 1.29 Å from the F. Those two atoms are 2.47 Å apart."}}, {"method": "HSE06", "charge": 0, "stable_for_fermi_levels_eV": [0.8, 1.89], "net_spin_μB": 1, "structure": "One Hf lies on a 4-fold site of Si, with 4 O at 1.92 to 2.11 Å and 1 F at 2.00 Å. One F lies between the sites, with 1 Hf at 2.00 Å, 2 O at 2.10 to 2.60 Å and 1 Si at 2.66 Å. One O lies between the sites, with 1 Si at 1.64 Å, 1 F at 2.10 Å and 1 Hf at 2.11 Å. A 2-fold site of O is empty, 1.46 Å from the Hf, 1.04 Å from the F and 1.15 Å from the O. Its largest moments, in μB, are 0.73 on O and 0.20 on F.", "energy_eV": {"HSE06": -15890.864}, "of_which_Kumagai_Oba_correction_eV": 0, "nearest_atoms": ["Hf -1.14 -0.01 0.51", "F 0.55 -0.99 0.09", "O 0.42 1.03 -0.47", "Si 1.56 0.79 -1.63", "O -2.35 0.61 -0.84", "O -1.18 1.31 1.91", "O -2.02 -1.57 1.22", "O 1.18 2.10 -2.47"], "next_state_found": {"method": "HSE06", "higher_by_eV": {"HSE06": 0.06}, "net_spin_μB": 1, "structure": "One F lies between the sites, with 3 O at 2.03 to 2.59 Å and 1 Hf at 2.04 Å. One Hf lies on a 4-fold site of Si, with 4 O at 1.92 to 2.10 Å and 1 F at 2.04 Å. Those two atoms are 2.04 Å apart. Its largest moments, in μB, are 0.71 on O and 0.27 on F."}}, {"method": "HSE06", "charge": -1, "stable_for_fermi_levels_eV": [1.89, 7.78], "net_spin_μB": 0, "structure": "One F lies between the sites, with 1 Hf at 1.99 Å, 9 O at 2.48 to 3.06 Å and 2 Si at 2.63 to 2.73 Å. One Hf lies 0.30 Å from a 4-fold site of Si, with 4 O at 1.95 to 2.00 Å and 1 F at 1.99 Å. Those two atoms are 1.99 Å apart.", "energy_eV": {"HSE06": -15888.97}, "of_which_Kumagai_Oba_correction_eV": 0.118, "nearest_atoms": ["F -0.30 -0.06 0.95", "Hf 0.30 0.06 -0.95", "O -0.76 -1.34 -1.79", "O 1.95 -0.65 -0.13", "O -0.58 1.82 -0.73", "O 1.36 0.67 -2.53"], "next_state_found": {"method": "HSE06", "higher_by_eV": {"HSE06": 0.06}, "net_spin_μB": 0, "structure": "One Hf lies 0.35 Å from a 4-fold site of Si, with 4 O at 1.95 to 1.99 Å and 1 F at 1.99 Å. One F lies between the sites, with 1 Hf at 1.99 Å, 9 O at 2.48 to 3.10 Å and 2 Si at 2.62 to 2.68 Å. Those two atoms are 1.99 Å apart."}}, {"method": "HSE06", "charge": -2, "stable_for_fermi_levels_eV": null, "net_spin_μB": 1, "structure": "One F lies between the sites, with 1 Hf at 2.03 Å, 8 O at 2.49 to 2.82 Å and 3 Si at 2.55 to 2.95 Å. One Hf lies 0.39 Å from a 4-fold site of Si, with 4 O at 2.01 to 2.05 Å and 1 F at 2.03 Å. Those two atoms are 2.03 Å apart. Its largest moments, in μB, are 0.31 on Hf, 0.26 on Si and 0.10 on O.", "energy_eV": {"HSE06": -15880.055}, "of_which_Kumagai_Oba_correction_eV": 0.916}], "search": {"charges_tried": [-3, -2, -1, 0, 1, 2, 3], "r2SCAN_relaxations_in_the_small_cell": 505, "r2SCAN_relaxations_in_the_main_cell": 57, "HSE06_relaxations": 34}, "host_crystal": {"lattice": "relaxed in r²SCAN", "primitive_cell_Å": ["4.9208 0.0000 0.0000", "-2.4604 4.2615 0.0000", "0.0000 0.0000 5.4165"], "atoms_Å": ["Si 2.3079 0.0000 3.6110", "Si -1.1539 1.9987 1.8055", "Si 1.3064 2.2628 0.0000", "O -1.0889 3.1153 2.9720", "O 0.3069 1.7608 1.1665", "O 0.7820 3.6469 4.7775", "O 3.2424 0.6146 2.4444", "O 1.3715 1.1462 4.2499", "O 2.7673 2.5007 0.6389"], "static_permittivity_in_r2SCAN_xx_yy_zz": [4.4, 4.4, 4.6], "supercells": {"small": {"atoms": 72, "nearest_image_Å": 10.1}, "main": {"atoms": 144, "nearest_image_Å": 13, "matrix": [[-2, 1, 0], [-2, -3, 0], [2, 1, 2]], "k_point": [0.23, -0.23, -0.25]}, "large": {"atoms": 288, "nearest_image_Å": 16.9}}}, "notes_on_the_results": {"notes_with_values_in_HSE06_unless_they_name_another_method": ["Hf_Si–F_i(+1) is metastable: in r²SCAN the same atoms are 0.94 eV lower as another defect, which isn't counted and wasn't itself searched. There: One O lies between the sites, with 1 O at 1.49 Å and 1 Hf at 1.98 Å. One Hf lies between the sites, with 6 O at 1.91 to 2.39 Å. One F lies 0.34 Å from a 2-fold site of O, with 1 Si at 1.57 Å. A 4-fold site of Si is empty, 1.74 Å from the O, 1.41 Å from the Hf and 1.83 Å from the F.", "Hf_Si–F_i(0) has more of the host's atoms off their sites than at -1, so its further carriers may be held by the rearranged host as much as by the defect.", "In r²SCAN, at some Fermi levels, the atoms of Hf_Si–F_i are lower as another defect of charge +1, which isn't counted. There: One O lies between the sites, with 1 O at 1.49 Å and 1 Hf at 1.98 Å. One Hf lies between the sites, with 6 O at 1.91 to 2.39 Å. One F lies 0.34 Å from a 2-fold site of O, with 1 Si at 1.57 Å. A 4-fold site of Si is empty, 1.74 Å from the O, 1.41 Å from the Hf and 1.83 Å from the F.", "Hf_Si–F_i(+1) has a state in which atoms of the host have joined or left their sites to take the further holes, which isn't counted. It would lie under the less positive charges for a Fermi level below 0.99 eV. The state that is given lies 0.19 eV above it.", "Hf_Si–F_i(+3) has a state in which atoms of the host have joined or left their sites to take the further holes, which isn't counted. It would lie under the less positive charges for a Fermi level below 0.44 eV.", "Hf_Si(-2) has a state in which atoms of the host have left their sites to take the further electrons, which isn't counted. It would lie under the more positive charges for a Fermi level above 7.18 eV.", "F_i(+1) is metastable: in r²SCAN the same atoms are 0.52 eV lower as another defect, which isn't counted and wasn't itself searched. There: One O lies between the sites, with 1 O at 1.52 Å and 1 Si at 1.65 Å. One F lies 0.48 Å from a 2-fold site of O, with 2 Si at 1.69 to 1.83 Å. Those two atoms are 2.38 Å apart.", "F_i(+1) is metastable: in HSE06 the same atoms are 0.21 eV lower as another defect, which isn't counted and wasn't itself searched. There: One O lies between the sites, with 1 O at 1.45 Å and 1 Si at 1.62 Å. One F lies 0.62 Å from a 2-fold site of O, with 2 Si at 1.72 Å. Those two atoms are 2.37 Å apart. Of the host's other atoms, these have drawn apart: Si–O from 1.61 to 2.31 Å.", "In r²SCAN, at some Fermi levels, the atoms of F_i are lower as another defect of charge +1, which isn't counted. There: One O lies between the sites, with 1 O at 1.52 Å and 1 Si at 1.65 Å. One F lies 0.48 Å from a 2-fold site of O, with 2 Si at 1.69 to 1.83 Å. Those two atoms are 2.38 Å apart."]}, "run_times": ["search of many r²SCAN relaxations, four at a time, in the small cell, 10 runs (72 to 73 atoms): 669 to 2,064 s each on 16 vCPUs (AMD EPYC).", "r²SCAN relaxation, in the main cell, 58 runs: 29 to 255 s each on 8 vCPUs (AMD EPYC, Intel Xeon).", "HSE06 band edges, in the primitive cell (9 atoms): 14 s on 32 vCPUs (AMD EPYC).", "r²SCAN band edges, in the primitive cell, 2 runs (9 atoms): 5 to 16 s each on 32 vCPUs (AMD EPYC).", "HSE06 relaxation, in the main cell, 35 runs: 5 to 27 s each on one H100.", "r²SCAN relaxation, in the large cell: 27 s on 32 vCPUs (AMD EPYC).", "r²SCAN relaxation, in the large cell, 3 runs: 6 to 9 s each on one H100.", "PBE0 relaxation, in the main cell, 4 runs: 5 to 9 s each on one H100.", "PBE0 band edges, in the primitive cell (9 atoms): 12 s on 32 vCPUs (AMD EPYC)."]}